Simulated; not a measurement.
{"material": "amorphous SiO₂/largely crystalline HfO₂ with an oxide layer of 50% Mo and 50% Pm", "family": "dipole layers between amorphous silica and largely crystalline hafnia", "design": {"dopant": "Mo", "codopant": "Pm", "share": 50}, "added_cations_1e14_per_cm2": {"Mo": 3.63, "Pm": 3.63}, "method": "Learned potentials made this structure. NEP89 quenched the two films, and PET-MAD relaxed them, and then, with every mass set to 25 u, melted the middle of the stack at 5000 K, held it at 3200 K for 4.5 ps, cooled it to 1400 K in 9 ps and then to 100 K, and relaxed it. r²SCAN in our DFT code at 500 eV (PAW, Γ point, dipole correction) then relaxed it for up to 12 steps, towards 0.12 eV/Å. Atoms tagged 0 stayed where the potentials put them, and those tagged 2 moved as one body. The undoped stacks' and crystalline oxides' values were calculated beforehand in our DFT code, with the same PAW files. A threshold shift is the vacuum step of a blank, which is the same stack with a layer of HfO₂, less this stack's. The learned potential is poor for open 4f shells, so it melted La in place of Pm, and only the DFT relaxation tells the two apart. There Pm is trivalent, with its 4f electrons held in the core, so their levels are left out of the gap.", "check_against_measurements": "This method missed its check: for six elements, differences between mean shifts were 0.32 V off, where 0.25 was allowed and predicting no change gives 0.44. That supports a large change's direction, and not its size. The other quantities are unchecked. No measured shift was compared for Mo. No measured shift was compared for Pm.", "limits": "There is no silicon channel, gate metal or fixed charge, and the layer was put at the interface by hand. The potentials have no explicit long-range electrostatics. PET-MAD's energies favour large dipoles more than r²SCAN's do, so it probably exaggerates differences between layers. The slab's free faces can set its gap. The melt's height is fixed by an assumed volume for each oxide, which the added thickness mostly repeats.", "note": "This is one small glass. Its step scatters from glass to glass by 0.6 to 1.2 V, depending on the layer, so only the mean of many is a prediction. A state's shares are as our DFT code divides it among the atoms, and another division would give other shares.", "caution": "Some of these results are doubtful; see the notes after them.", "zero_of_the_shifts": "The blank only adds HfO₂ to HfO₂, which should shift nothing, yet its vacuum step lies 0.26 ± 0.05 V from that of the stack with no layer, for an unknown cause. So the zero of these shifts is unsure by about that much, and those from the blank were mostly more negative than the measured ones.", "threshold_shift_of_all_cells_V": {"mean": -0.366, "standard_error": 0.074, "cells": 124, "mean_from_the_stack_with_no_layer": -0.095}, "left_out_of_the_mean_because": "the gap was under 0.2 eV", "r2SCAN": {"vacuum_step_hafnia_less_silica_eV": -0.423, "slab_gap_eV": 0.021, "highest_filled_state_shares": {"O": 0.87, "Si": 0.08, "Hf": 0.02, "Pm": 0.03, "Mo": 0.0}, "lowest_empty_state_shares": {"O": 0.42, "Si": 0.57, "Hf": 0.0, "Pm": 0.0, "Mo": 0.0}, "threshold_shift_V": -1.438, "largest_force_left_eV_per_angstrom": 0.293, "dopants": {"Mo": {"effective_coordination_number": 4.34, "oxygen_bond_angstrom": 1.81, "share_of_its_oxygens_on_Si": 0.32, "share_of_its_oxygens_on_Hf": 0.47}, "Pm": {"effective_coordination_number": 5.92, "oxygen_bond_angstrom": 2.402, "share_of_its_oxygens_on_Si": 0.38, "share_of_its_oxygens_on_Hf": 0.62}}, "Si_O_Si_bridges": 38, "oxygens_on_one_Si": 19, "O_O_bonds": 0}, "structure_from_the_learned_potentials": {"cell_angstrom": [10.5, 10.5, 30.0], "elements": "O O O O Si O Si O O O O O Si O O Si Si Si O Si Si O O O Si O Si O O Si O O O Si O O O O O Si Si O O Si O O O O O Si Si O O O O O O Si Si O Si O O O Si Si O O Si O O Si O Hf Hf O O O O O O O O O O O O Hf O O Hf Hf O O O Hf Hf O O Hf O Hf Hf O Hf Hf Hf Hf O O Hf O Hf O O O O O O O O O O Hf O O O O Hf Hf Hf Hf O O O O Hf O Hf O O Hf O O Pm O O O Mo Mo O O Pm O Pm O O O Mo O O Pm Mo O O O O O O O", "tags": "01001111001000010100011011110001001000001110110010001011111100011010110121211222221112211222122211121112112111222212111121112122211212222221211111111111111111111111111111", "positions_angstrom": [[7.958, 3.794, 7.625], [6.404, 8.754, 9.965], [5.118, 6.359, 5.325], [9.864, 5.05, 6.074], [1.984, 8.292, 9.948], [10.151, 6.163, 13.504], [1.289, 5.981, 13.668], [3.237, 7.607, 10.677], [9.252, 0.925, 7.777], [0.346, 1.408, 5.644], [1.962, 4.746, 12.844], [6.62, 9.999, 7.639], [1.799, 3.466, 8.588], [5.679, 4.941, 7.414], [5.818, 0.955, 5.466], [9.071, 6.206, 14.736], [1.825, 1.175, 6.321], [3.334, 3.849, 13.174], [1.164, 7.209, 6.532], [4.845, 2.131, 6.017], [5.746, 4.946, 5.781], [6.156, 3.8, 9.683], [0.421, 1.187, 12.07], [1.703, 10.051, 6.327], [1.284, 0.519, 10.91], [9.66, 7.246, 15.899], [5.536, 3.057, 10.994], [4.353, 9.847, 11.537], [5.318, 7.782, 7.655], [0.31, 5.913, 7.106], [3.46, 8.271, 5.98], [9.519, 3.56, 12.54], [8.858, 8.914, 8.806], [5.643, 9.071, 8.588], [4.811, 7.808, 13.304], [2.117, 8.838, 8.405], [7.311, 4.863, 5.316], [4.976, 3.59, 5.265], [1.847, 2.175, 7.609], [2.095, 8.552, 6.807], [9.667, 7.535, 9.352], [9.765, 9.633, 14.048], [0.32, 2.993, 9.289], [9.296, 1.217, 6.147], [8.575, 7.248, 10.536], [5.283, 1.54, 10.491], [4.357, 10.012, 8.906], [9.771, 6.56, 8.131], [8.278, 9.632, 11.632], [6.4, 3.652, 8.098], [5.002, 7.804, 6.055], [8.697, 2.614, 5.571], [0.629, 7.435, 10.003], [8.28, 0.032, 5.598], [7.544, 6.23, 19.292], [8.727, 1.862, 10.185], [8.327, 1.111, 13.283], [9.947, 1.607, 9.091], [7.97, 8.759, 10.297], [1.698, 9.446, 11.116], [6.719, 10.214, 6.002], [3.318, 1.574, 5.743], [5.481, 2.404, 7.527], [0.368, 0.393, 9.58], [1.69, 6.899, 19.194], [8.514, 4.124, 6.129], [2.729, 1.154, 10.425], [6.064, 8.851, 5.377], [4.172, 0.381, 10.323], [4.316, 3.726, 11.781], [1.253, 4.799, 7.838], [8.425, 9.917, 13.259], [6.348, 2.426, 22.912], [9.128, 9.501, 20.598], [7.812, 2.424, 24.304], [7.874, 0.663, 20.796], [4.247, 10.494, 16.049], [1.095, 5.927, 22.915], [1.095, 9.431, 22.911], [1.098, 2.43, 22.921], [9.07, 9.44, 22.714], [3.859, 7.68, 24.67], [5.051, 4.404, 20.892], [2.45, 7.769, 20.323], [10.226, 2.037, 19.129], [6.665, 4.172, 24.733], [3.822, 9.441, 22.715], [6.388, 4.456, 19.33], [7.913, 4.272, 20.838], [3.857, 4.178, 24.681], [5.235, 7.675, 23.205], [7.817, 5.923, 24.303], [4.955, 9.243, 18.711], [1.42, 7.679, 24.723], [9.073, 2.427, 22.722], [5.229, 0.677, 23.203], [6.205, 7.878, 14.926], [2.241, 7.221, 17.708], [3.454, 2.721, 16.304], [10.479, 0.68, 23.206], [1.481, 9.632, 16.125], [3.094, 9.002, 16.935], [3.848, 9.486, 20.513], [6.67, 7.674, 24.729], [3.958, 6.06, 20.644], [6.541, 0.474, 19.239], [7.817, 9.428, 24.3], [8.814, 2.447, 20.614], [7.274, 2.524, 19.216], [5.162, 0.393, 20.92], [2.567, 5.927, 24.3], [6.344, 9.426, 22.915], [2.566, 2.428, 24.309], [9.105, 4.178, 24.677], [2.234, 0.265, 21.047], [1.413, 0.676, 24.733], [1.525, 5.835, 15.278], [0.109, 6.667, 18.9], [9.841, 7.656, 21.102], [2.818, 9.724, 13.604], [9.104, 0.676, 24.679], [2.164, 2.118, 19.169], [4.981, 7.767, 21.077], [9.199, 5.807, 20.415], [6.662, 0.677, 24.729], [1.609, 4.421, 17.418], [3.855, 0.68, 24.677], [1.416, 4.18, 24.735], [10.482, 7.679, 23.202], [0.149, 5.704, 16.881], [6.299, 7.722, 18.496], [10.481, 4.176, 23.209], [7.496, 8.986, 19.547], [9.072, 5.929, 22.718], [9.109, 7.68, 24.671], [3.824, 5.924, 22.718], [2.566, 9.431, 24.299], [3.822, 2.432, 22.723], [5.229, 4.173, 23.209], [10.425, 9.818, 19.018], [6.346, 5.922, 22.918], [0.936, 3.738, 19.128], [10.448, 4.164, 20.963], [9.273, 4.814, 15.632], [9.453, 9.644, 16.528], [5.963, 4.164, 17.439], [2.517, 10.015, 18.735], [9.949, 1.371, 15.955], [8.578, 2.315, 11.968], [3.39, 8.499, 12.519], [7.529, 6.504, 14.375], [5.033, 1.515, 18.269], [8.306, 2.676, 16.825], [7.71, 0.439, 17.599], [1.232, 0.972, 14.405], [9.636, 4.455, 18.362], [4.16, 4.679, 14.292], [7.07, 8.076, 16.743], [4.803, 1.649, 16.508], [2.83, 2.389, 13.6], [2.062, 7.307, 13.098], [3.803, 5.183, 16.419], [1.255, 0.614, 19.624], [4.939, 6.178, 18.866], [6.229, 2.068, 15.585], [10.346, 0.682, 21.116], [6.9, 3.022, 11.961], [7.136, 9.413, 14.099], [4.473, 7.645, 16.097], [2.207, 5.4, 19.776]]}, "structure_after_r2SCAN": {"cell_angstrom": [10.5, 10.5, 30.0], "elements": "O O O O Si O Si O O O O O Si O O Si Si Si O Si Si O O O Si O Si O O Si O O O Si O O O O O Si Si O O Si O O O O O Si Si O O O O O O Si Si O Si O O O Si Si O O Si O O Si O Hf Hf O O O O O O O O O O O O Hf O O Hf Hf O O O Hf Hf O O Hf O Hf Hf O Hf Hf Hf Hf O O Hf O Hf O O O O O O O O O O Hf O O O O Hf Hf Hf Hf O O O O Hf O Hf O O Hf O O Pm O O O Mo Mo O O Pm O Pm O O O Mo O O Pm Mo O O O O O O O", "tags": "01001111001000010100011011110001001000001110110010001011111100011010110121211222221112211222122211121112112111222212111121112122211212222221211111111111111111111111111111", "positions_angstrom": [[7.958, 3.794, 7.625], [6.421, 8.747, 9.957], [5.118, 6.359, 5.325], [9.864, 5.05, 6.074], [2.03, 8.292, 9.942], [10.608, 5.926, 13.287], [1.713, 5.652, 13.446], [3.379, 7.624, 10.486], [9.252, 0.925, 7.777], [0.346, 1.408, 5.644], [2.223, 4.32, 12.672], [6.62, 9.999, 7.639], [1.799, 3.466, 8.588], [5.679, 4.941, 7.414], [5.818, 0.955, 5.466], [9.531, 5.834, 14.519], [1.825, 1.175, 6.321], [3.568, 3.427, 13.046], [1.164, 7.209, 6.532], [4.845, 2.131, 6.017], [5.746, 4.946, 5.781], [6.297, 3.715, 9.692], [0.468, 1.14, 11.964], [1.703, 10.051, 6.327], [1.386, 0.503, 10.808], [10.111, 6.814, 15.744], [5.813, 2.831, 10.963], [4.441, 9.798, 11.535], [5.318, 7.782, 7.655], [0.31, 5.913, 7.106], [3.46, 8.271, 5.98], [9.652, 3.479, 12.533], [8.858, 8.914, 8.806], [5.643, 9.071, 8.588], [5.344, 7.47, 12.866], [2.117, 8.838, 8.405], [7.311, 4.863, 5.316], [4.976, 3.59, 5.265], [1.847, 2.175, 7.609], [2.095, 8.552, 6.807], [9.694, 7.539, 9.358], [10.062, 9.33, 13.82], [0.387, 2.985, 9.34], [9.296, 1.217, 6.147], [8.601, 7.261, 10.543], [5.509, 1.356, 10.382], [4.357, 10.012, 8.906], [9.771, 6.56, 8.131], [8.397, 9.689, 11.547], [6.4, 3.652, 8.098], [5.002, 7.804, 6.055], [8.697, 2.614, 5.571], [0.665, 7.444, 10.003], [8.28, 0.032, 5.598], [8.362, 5.752, 19.081], [8.835, 1.765, 10.186], [8.67, 0.95, 13.391], [10.003, 1.577, 9.08], [7.991, 8.766, 10.273], [1.764, 9.447, 11.102], [6.719, 10.214, 6.002], [3.318, 1.574, 5.743], [5.481, 2.404, 7.527], [0.526, 0.402, 9.446], [2.487, 6.363, 18.861], [8.514, 4.124, 6.129], [2.844, 1.164, 10.425], [6.064, 8.851, 5.377], [4.267, 0.342, 10.331], [4.513, 3.41, 11.669], [1.253, 4.799, 7.838], [8.672, 9.766, 13.187], [7.238, 1.897, 22.547], [9.997, 8.985, 20.237], [8.702, 1.895, 23.94], [8.727, 0.126, 20.446], [4.754, 10.126, 15.855], [1.984, 5.398, 22.551], [1.985, 8.902, 22.547], [1.987, 1.901, 22.557], [9.96, 8.911, 22.35], [4.749, 7.151, 24.306], [5.903, 3.892, 20.557], [3.269, 7.218, 19.994], [11.04, 1.486, 18.764], [7.555, 3.643, 24.369], [4.712, 8.912, 22.351], [7.285, 3.938, 19.061], [8.76, 3.726, 20.554], [4.747, 3.649, 24.317], [6.125, 7.146, 22.841], [8.707, 5.394, 23.939], [5.863, 8.822, 18.486], [2.31, 7.15, 24.359], [9.963, 1.898, 22.358], [6.119, 0.148, 22.839], [6.674, 7.479, 14.669], [2.983, 6.784, 17.385], [4.272, 2.5, 16.208], [11.369, 0.15, 22.842], [1.822, 9.197, 15.828], [3.534, 8.573, 16.407], [4.674, 8.985, 20.171], [7.56, 7.145, 24.365], [4.775, 5.517, 20.28], [7.334, -0.045, 18.936], [8.707, 8.899, 23.936], [9.668, 1.899, 20.273], [8.118, 2.01, 18.898], [5.994, -0.118, 20.619], [3.457, 5.398, 23.936], [7.234, 8.897, 22.551], [3.456, 1.899, 23.945], [9.994, 3.649, 24.313], [3.086, -0.223, 20.624], [2.303, 0.148, 24.368], [2.029, 5.559, 15.039], [0.903, 6.048, 18.619], [10.727, 7.151, 20.751], [3.319, 9.172, 13.726], [9.994, 0.147, 24.314], [2.96, 1.627, 18.724], [5.847, 7.214, 20.665], [10.021, 5.298, 20.165], [7.552, 0.148, 24.365], [2.231, 4.009, 17.009], [4.745, 0.15, 24.313], [2.306, 3.652, 24.371], [11.372, 7.15, 22.838], [0.65, 5.208, 16.599], [7.068, 7.212, 18.306], [11.371, 3.647, 22.845], [8.431, 8.495, 19.099], [9.962, 5.4, 22.354], [9.999, 7.152, 24.307], [4.714, 5.395, 22.353], [3.456, 8.902, 23.935], [4.712, 1.902, 22.359], [6.119, 3.644, 22.844], [11.203, 9.336, 18.606], [7.236, 5.393, 22.554], [1.696, 3.213, 18.72], [11.308, 3.649, 20.577], [9.773, 4.391, 15.318], [10.003, 9.19, 16.335], [7.038, 3.737, 17.114], [3.292, 9.475, 18.29], [10.589, 0.922, 15.708], [8.876, 2.113, 12.018], [3.83, 8.186, 12.381], [8.014, 6.144, 14.079], [5.818, 1.094, 18.045], [8.915, 2.215, 16.555], [8.368, 0.001, 17.216], [1.53, 0.395, 14.133], [10.308, 3.851, 18.0], [4.454, 4.249, 14.11], [7.536, 7.571, 16.458], [5.447, 1.24, 16.321], [3.085, 1.96, 13.488], [2.564, 6.885, 12.799], [4.218, 4.901, 16.177], [2.073, 0.108, 19.21], [5.731, 5.607, 18.469], [6.869, 1.611, 15.386], [11.211, 0.156, 20.743], [7.126, 2.721, 11.948], [7.412, 9.167, 13.974], [4.892, 7.18, 15.591], [3.069, 4.85, 19.332]]}, "notes_on_the_results": {"known_limit": "Where our DFT code holds a lanthanide's 4f shell in the core, it uses pslibrary's PAW files with an added f projector. That projector was set by agreement with VASP, so a repeat in VASP isn't wholly independent. "}, "run_times": ["melt and quench of 2 cells with the learned potential PET-MAD, 64 runs (170 atoms): 2,472 to 7,018 s each on 4 vCPUs (AMD EPYC, Intel Xeon).", "r²SCAN relaxation in our DFT code, 126 runs (170 atoms): 130 to 1,284 s each on 16 vCPUs (AMD EPYC, Intel Xeon).", "HSE06 single point in our DFT code, 4 runs (170 atoms): 498 to 1,972 s each on 16 vCPUs (AMD EPYC, Intel Xeon)."]}